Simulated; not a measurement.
{"formula": "Ba5Ta4O15", "space_group": "P-3m1", "property": "point defect", "of": {"defect": "Ti on Ta's site", "site": ["Ta", "2d", "1/3", "2/3", 0.8962]}, "method": {"name": "HSE06 supercell at one k-point, with the atoms held where r²SCAN left them after a search in PBEsol, and corrected for its size", "program": "VASP 6.6.1, with our DFT code for the band gap and the permittivities, and pydefect 0.10.1 for the correction", "known_error": "Only two deep acceptors' levels were checked, which were 0.06 and 0.13 eV deeper than measured; it binds localised holes less deeply than our study in r²SCAN, by up to 2 eV in the widest gaps."}, "notes": ["Where Ti has a partly filled d or f shell, its levels are less sure, since its structures and spins are r²SCAN's, and a hybrid too can misplace such a shell.", "This Ti has no valence electron left to give once the defect's charge is −1, so at +1 the further holes are on the host's atoms, some of which may have formed a new bond. Only the nearest neighbours are listed, so longer bonds may be left out.", "In such a compound of Ta, HSE06's gap may be too wide as well as too narrow, and the levels' depths err with it.", "The remaining notes are on the crystal's structure and ground state.", "In a wide-gap oxide of Ti, V, Nb, Ta, Mo or W, the gap in r²SCAN is typically 0 to 15% below the measured edge of absorption, by our tests.", "With spin–orbit coupling a gap in r²SCAN is usually too narrow, so it needn't be nearer the real one than the gap without."], "caution": "Some of these results are doubtful; see the notes after them.", "values": {"host_band_gap_eV": 4.53, "stable_charges": null, "transition_levels": [{"charges": "+1/-1", "above_valence_band_eV": null, "below_conduction_band_eV": null}, {"charges": "-1/-2", "above_valence_band_eV": 3.82, "below_conduction_band_eV": 0.71}]}, "structure": {"cell": {"a": 5.8, "c": 11.85}, "sites": [["Ba", "1a", 0, 0, 0], ["Ba", "2d", "1/3", "2/3", 0.2114], ["Ba", "2d", "1/3", "2/3", 0.5681], ["Ta", "2c", 0, 0, 0.3137], ["Ta", "2d", "1/3", "2/3", 0.8962], ["O", "3e", 0.5, 0, 0], ["O", "6i", 0.1633, 0.8367, 0.3859], ["O", "6i", 0.1689, 0.8311, 0.8093]], "relaxed_in": "r²SCAN", "starting_structure": "a measured one from the Crystallography Open Database"}, "ground_state": {"method": "r²SCAN", "program": "our DFT code", "energy_above_hull_meV_per_atom": 0, "magnetic_order": "none"}, "notes_on_the_results": {"notes": ["Charges from +1 to −2 were calculated, in a supercell of 72 atoms whose images lie 10.0 Å apart. There, at one mean-value k-point, away from Γ, VASP relaxed ten defect structures with PBEsol, and then, with r²SCAN, the best at each charge that the defect held. A relaxation stops, often at its first step in the second functional, once it is predicted to gain under 4 meV more in the first or 8 meV in the second, and that gain is counted. One that runs out of steps may have up to 50 meV left. The size correction (after Kumagai and Oba) uses a static permittivity of 19 to 49 by axis. Of two sites it is on the one that is lowest at a charge of −1, by 0.22 eV in PBEsol. Its other charges were started only there, and on another site its levels may differ.", "VASP then ran HSE06 on four of the defect's structures and on the perfect cell, with the atoms held. Those are the states that were stable in r²SCAN or might become so, and the hybrid hasn't tested any other charge. The valence-band top is the perfect cell's highest level, moved by r²SCAN's step from its k-point to the true top, and the gap of 4.5 eV is HSE06's by our DFT code. These values leave out spin–orbit coupling, which narrows the ground state's gap by 0.11 eV.", "The study in r²SCAN has these doubts. A hole traps itself beside it by 0.62 eV, and in the perfect crystal by 0.68 eV, so the defect hardly binds it, and the energy and levels at a charge of 0 aren't counted. The hybrid ran only on its structures, so a level beside a charge of 0 isn't settled here either.", "As the Fermi level rises through the gap, the defect's charge seems to go from +1 to −1, then −2. (+1/−1) isn't settled, and came out 0.63 eV above the valence-band top and 3.90 eV below the conduction-band bottom. It takes more than one electron at once (negative U), and there the charge 0 lies 0.19 eV higher. (−1/−2) lies 3.82 eV above the valence-band top and 0.71 eV below the conduction-band bottom.", "Counting from the valence-band top, the study from r²SCAN's energies, in the same gap, has (+1/0) unsettled at 0.40 eV; (0/−1) at 0.62 eV; (−1/−2) at 4.04 eV. That study's energy at a charge of 0 isn't plain r²SCAN's, whose self-interaction tends to spread a carrier. The trapped hole's energy is taken from its orbital, as calculated in the same structure without that carrier. Not all of that study's levels are settled.", "At a charge of −1, it has 6 O at 1.87 to 2.20 Å, where Ta had 6 O at 1.95 to 2.08 Å. At a charge of −2, with one unpaired electron and 88% of the atoms' spin on one Ti, it has 6 O at 1.92 to 2.20 Å, where Ta had 6 O at 1.95 to 2.08 Å. At a charge of +1, it has 6 O at 1.87 to 2.22 Å, where Ta had 6 O at 1.95 to 2.08 Å, and lies 0.4 Å off the site, and 2 O atoms have moved 0.6 to 0.8 Å off their sites.", "With self-interaction taken out, the study in r²SCAN traps a hole 0.62 eV from the valence-band top, at a charge of 0. Methods can differ by half an eV or more on such a carrier, even on one structure."]}, "run_times": {"this_property": ["Our DFT code, HSE06 single point with band energies (24 atoms, 36 k-points, bands at 1 k-point): 71 s on 16 vCPUs (AMD EPYC).", "Our DFT code, r²SCAN single point with band energies (24 atoms, 75 k-points, bands at 4 k-points): 15 s on 4 vCPUs (AMD EPYC).", "Our DFT code, r²SCAN DFPT Γ-point phonons, permittivity and Born charges with their ground state (24 atoms, 36 k-points, further k-points of its own for the field's response): 56 s on 16 vCPUs (AMD EPYC).", "pydefect, finite-size charge corrections, 20 runs: 1 to 4 s each on 4 vCPUs (AMD EPYC), summing to 40 s.", "Its runs, timed or not, include those on the perfect crystal, and the semilocal search for the defect's structures."]}}